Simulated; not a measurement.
{"formula": "Ti6PtAs2", "space_group": "P-62m", "property": "electric field gradients and quadrupole couplings", "method": {"name": "r²SCAN", "program": "dft", "known_error": "In our tests on 74 crystals, 83 quadrupole couplings of various elements lay typically 10% from the measured ones, and within 25% four times in five, though small ones can be far off."}, "notes": ["The gradients are for atoms at rest. Vzz is the tensor's principal value of largest size. A coupling is the size of eQVzz/h, for the isotope's tabulated quadrupole moment Q (Stone, IAEA, INDC(NDS)-0833, 2021). A site's number counts its element's sites in the structure's order.", "Spin–orbit coupling is left out, which can move the gradients at and beside Pt. In our tests it moved some heavy elements' by next to nothing, and Bi's in Bi₂Se₃ by over half."], "caution": "Some of these results are doubtful; see the notes after them.", "values": {"sites": {"Ti1": {"Vzz_1e21_V_per_m2": -3.82, "asymmetry": 0.64, "isotope": "49Ti", "quadrupole_coupling_size_MHz": 22.8, "highest_NQR_line_MHz": 4.68}, "Ti2": {"Vzz_1e21_V_per_m2": 2.57, "asymmetry": 0.52, "isotope": "49Ti", "quadrupole_coupling_size_MHz": 15.4, "highest_NQR_line_MHz": 3.2}, "Pt": {"Vzz_1e21_V_per_m2": null}, "As": {"Vzz_1e21_V_per_m2": 2.22, "asymmetry": 0.0, "Vzz_axis": "along c", "isotope": "75As", "quadrupole_coupling_size_MHz": 16.7, "highest_NQR_line_MHz": 8.35}}}, "structure": {"cell": {"a": 7.035, "c": 3.419}, "sites": [["Ti", "3f", 0.4137, 0, 0], ["Ti", "3g", 0.7363, 0, 0.5], ["Pt", "1a", 0, 0, 0], ["As", "2d", "1/3", "2/3", 0.5]], "relaxed_in": "r²SCAN", "starting_structure": "a calculated one from the Alexandria database"}, "ground_state": {"method": "r²SCAN", "program": "dft", "energy_above_hull_meV_per_atom": 41, "magnetic_order": "none"}, "notes_on_the_results": {"notes": ["In 10²¹ V/m², Vzz comes out as +36.6 (asymmetry 0.00) at Pt. That isn't given as a value, since it's what is left of large parts that cancel, on which our codes have disagreed.", "By Löwdin's projections, As's p orbital along the axis of Vzz holds 1.31 electrons, and the two across it 1.35 each on average. These counts move charge from anions to cations, so they compare only between sites with like neighbours, and to about 0.03 electron. In our tests an imbalance of under 0.2 electron followed the gradient poorly.", "At Ti1 and Ti2, a coarser mesh of k-points may change the gradient by up to a quarter, or by 0.04 × 10²¹ V/m² where it is small."]}, "run_times": {"this_property": ["r²SCAN single point with electric field gradients (9 atoms, 3,456 k-points): 22 s on 16 vCPUs (AMD EPYC).", "r²SCAN single point with electric field gradients (9 atoms, 1,539 k-points): 37 s on 4 vCPUs (AMD EPYC).", "r²SCAN single point (9 atoms, 735 k-points): 29 s on 4 vCPUs (AMD EPYC).", "Together these used 10 vCPU-minutes."]}}